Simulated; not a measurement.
{"material": "amorphous Ta₀.₇Al₀.₃O₁.₈₉N₀.₂₁ on 4H-SiC", "family": "amorphous insulators on GaN and silicon carbide", "design": {"channel": "4H-SiC", "host": "Ta", "guest": "Al", "share": 0.3, "nitrogen": 0.1}, "what": "one periodic stack of amorphous Ta₀.₇Al₀.₃O₁.₈₉N₀.₂₁ and 4H-SiC(0001), with two interfaces", "formula": "Al9Ta21C120H24N8O66Si120", "method": "Quenched from the melt with the learned potential PET-MAD, and partly relaxed in r²SCAN with the channel's inner planes held. The barriers use this stack's line-up, HSE06 edges for the channel, and dielectric-dependent PBE0 edges for the vibrating glass. The channel is two mirrored halves, whose backs are capped with hydrogen and face each other across a gap.", "check_against_measurements": {"summary": "Barriers for holes were compared with 18 photoemission values from three groups, mostly of simple oxides on GaN. A change of insulator within one group's values was 0.63 eV off, against 1.03 eV for predicting no change, but among the metal oxides alone it was hardly better than predicting no change. Barriers for electrons failed the same check (1.6 eV off, no better than no change), and oxynitrides, the interface's own dipole and the other properties are unchecked.", "properties": {"barrier for holes": {"bar": "missed, with an error in a change of 0.63 eV, where 0.5 was allowed and predicting no change gives 1.03", "least_change_taken_as_resolved": "0.65 eV"}}, "failed": {"barrier for electrons": "an error in a change of 1.63 eV, against a bar of 0.50 and 1.60 for predicting no change"}}, "known_limit": "Against 12 measured cases on GaN and SiC, ten of this method's conduction edges were within about 0.8 eV, as often high as low. MgO's was about 3 eV too low, and that of an oxide of Al and Ti 1.5 eV too high. So a change in the barrier for electrons between insulators was no better than predicting none.", "caveats": ["By our own rule, a cell is partly crystallised if its cations' strongest Bragg peak is over half a perfect crystal's. Glassy ones have 0.15 to 0.4 of it, and some lie between.", "The hybrid's gaps of these glasses can miss those of real films by about 2 eV either way. Silica's is 9.9 eV against a measured 8.9 (Afanas'ev and Stesmans, 2000), and MgO's barriers on GaN are 2.3 eV for holes and 0.1 for electrons, against a measured 1.2 and 2.8 (Supardan and colleagues, 2019)."], "quench_ps": 13.8, "partly_crystallised": false, "strongest_bragg_peak_of_the_cations": 0.282, "barriers_ev": {"electrons": -0.161, "holes": 2.281}, "r2scan_gap_at_one_k_point_ev": 1.975, "largest_force_left_ev_angstrom": 0.077, "structure_from_learned_potential": {"lattice_angstrom": [[9.228, 5.328, 0.0], [-9.228, 5.328, 0.0], [0.0, 0.0, 45.382]], "sites_fractional": [["Si", 0.0003, 0.5008, 0.6026], ["Si", 0.1642, 0.8374, 0.6037], ["Si", 0.9999, 0.9993, 0.6051], ["Si", 0.166, 0.3364, 0.6037], ["Si", 0.3345, 0.6725, 0.6041], ["Si", 0.3374, 0.1744, 0.6055], ["Si", 0.5041, 0.5014, 0.6043], ["Si", 0.6677, 0.835, 0.6042], ["Si", 0.5042, 0.0078, 0.6048], ["Si", 0.6699, 0.3382, 0.6046], ["Si", 0.8338, 0.667, 0.6019], ["Si", 0.8358, 0.1682, 0.6033], ["C", 0.1674, 0.6702, 0.5904], ["C", 0.3344, 0.0038, 0.5913], ["C", 0.1668, 0.1682, 0.5912], ["C", 0.3361, 0.5039, 0.5914], ["C", 0.5013, 0.8379, 0.5909], ["C", 0.503, 0.3367, 0.5898], ["C", 0.6668, 0.6683, 0.5896], ["C", 0.8346, 0.0009, 0.5901], ["C", 0.6696, 0.171, 0.59], ["C", 0.8352, 0.5022, 0.5891], ["C", 0.999, 0.8352, 0.5893], ["C", 0.0009, 0.3354, 0.5891], ["Si", 0.1668, 0.6674, 0.5485], ["Si", 0.3337, 0.001, 0.5491], ["Si", 0.1664, 0.1667, 0.5491], ["Si", 0.334, 0.5006, 0.5489], ["Si", 0.5003, 0.8344, 0.5488], ["Si", 0.5005, 0.3338, 0.5486], ["Si", 0.6664, 0.6668, 0.5483], ["Si", 0.8337, 0.0, 0.5486], ["Si", 0.667, 0.1674, 0.5486], ["Si", 0.8332, 0.4998, 0.548], ["Si", 0.9998, 0.834, 0.5481], ["Si", 0.9998, 0.3333, 0.548], ["C", 0.1667, 0.5, 0.5346], ["C", 0.3333, 0.8333, 0.5346], ["C", 0.1667, 1.0, 0.5346], ["C", 0.3333, 0.3333, 0.5346], ["C", 0.5, 0.6667, 0.5346], ["C", 0.5, 0.1667, 0.5346], ["C", 0.6667, 0.5, 0.5346], ["C", 0.8333, 0.8333, 0.5346], ["C", 0.6667, 1.0, 0.5346], ["C", 0.8333, 0.3333, 0.5346], ["C", 0.0, 0.6667, 0.5346], ["C", 0.0, 0.1667, 0.5346], ["Si", 0.1667, 0.5, 0.4929], ["Si", 0.3333, 0.8333, 0.4929], ["Si", 0.1667, 1.0, 0.4929], ["Si", 0.3333, 0.3333, 0.4929], ["Si", 0.5, 0.6667, 0.4929], ["Si", 0.5, 0.1667, 0.4929], ["Si", 0.6667, 0.5, 0.4929], ["Si", 0.8333, 0.8333, 0.4929], ["Si", 0.6667, 1.0, 0.4929], ["Si", 0.8333, 0.3333, 0.4929], ["Si", 0.0, 0.6667, 0.4929], ["Si", 0.0, 0.1667, 0.4929], ["C", 0.1667, 0.6667, 0.479], ["C", 0.3333, 0.0, 0.479], ["C", 0.1667, 0.1667, 0.479], ["C", 0.3333, 0.5, 0.479], ["C", 0.5, 0.8333, 0.479], ["C", 0.5, 0.3333, 0.479], ["C", 0.6667, 0.6667, 0.479], ["C", 0.8333, 0.0, 0.479], ["C", 0.6667, 0.1667, 0.479], ["C", 0.8333, 0.5, 0.479], ["C", 0.0, 0.8333, 0.479], ["C", 0.0, 0.3333, 0.479], ["Si", 0.1667, 0.6667, 0.4374], ["Si", 0.3333, 0.0, 0.4374], ["Si", 0.1667, 0.1667, 0.4374], ["Si", 0.3333, 0.5, 0.4374], ["Si", 0.5, 0.8333, 0.4374], ["Si", 0.5, 0.3333, 0.4374], ["Si", 0.6667, 0.6667, 0.4374], ["Si", 0.8333, 0.0, 0.4374], ["Si", 0.6667, 0.1667, 0.4374], ["Si", 0.8333, 0.5, 0.4374], ["Si", 0.0, 0.8333, 0.4374], ["Si", 0.0, 0.3333, 0.4374], ["C", 1.0, 0.5, 0.4237], ["C", 0.1667, 0.8333, 0.4237], ["C", 0.0, 0.0, 0.4237], ["C", 0.1667, 0.3333, 0.4237], ["C", 0.3333, 0.6667, 0.4237], ["C", 0.3333, 0.1667, 0.4237], ["C", 0.5, 0.5, 0.4237], ["C", 0.6667, 0.8333, 0.4237], ["C", 0.5, 1.0, 0.4237], ["C", 0.6667, 0.3333, 0.4237], ["C", 0.8333, 0.6667, 0.4237], ["C", 0.8333, 0.1667, 0.4237], ["Si", 1.0, 0.5, 0.3819], ["Si", 0.1667, 0.8333, 0.3819], ["Si", 0.0, 0.0, 0.3819], ["Si", 0.1667, 0.3333, 0.3819], ["Si", 0.3333, 0.6667, 0.3819], ["Si", 0.3333, 0.1667, 0.3819], ["Si", 0.5, 0.5, 0.3819], ["Si", 0.6667, 0.8333, 0.3819], ["Si", 0.5, 1.0, 0.3819], ["Si", 0.6667, 0.3333, 0.3819], ["Si", 0.8333, 0.6667, 0.3819], ["Si", 0.8333, 0.1667, 0.3819], ["C", 0.1667, 0.6667, 0.368], ["C", 0.3333, 0.0, 0.368], ["C", 0.1667, 0.1667, 0.368], ["C", 0.3333, 0.5, 0.368], ["C", 0.5, 0.8333, 0.368], ["C", 0.5, 0.3333, 0.368], ["C", 0.6667, 0.6667, 0.368], ["C", 0.8333, 0.0, 0.368], ["C", 0.6667, 0.1667, 0.368], ["C", 0.8333, 0.5, 0.368], ["C", 0.0, 0.8333, 0.368], ["C", 0.0, 0.3333, 0.368], ["H", 0.1667, 0.6667, 0.3445], ["H", 0.3333, 0.0, 0.3445], ["H", 0.1667, 0.1667, 0.3445], ["H", 0.3333, 0.5, 0.3445], ["H", 0.5, 0.8333, 0.3445], ["H", 0.5, 0.3333, 0.3445], ["H", 0.6667, 0.6667, 0.3445], ["H", 0.8333, 0.0, 0.3445], ["H", 0.6667, 0.1667, 0.3445], ["H", 0.8333, 0.5, 0.3445], ["H", 0.0, 0.8333, 0.3445], ["H", 0.0, 0.3333, 0.3445], ["Si", 0.0033, 0.5027, 0.9988], ["Si", 0.1661, 0.8332, 0.0003], ["Si", 0.0068, 0.0053, 0.9999], ["Si", 0.1704, 0.3356, 0.0014], ["Si", 0.3368, 0.6692, 0.9988], ["Si", 0.3367, 0.1662, 0.0004], ["Si", 0.5034, 0.4999, 0.9996], ["Si", 0.6675, 0.8288, 0.0011], ["Si", 0.5037, 0.9987, 0.0001], ["Si", 0.6698, 0.3345, 0.999], ["Si", 0.8353, 0.67, 0.0003], ["Si", 0.8309, 0.167, 0.9978], ["C", 0.1696, 0.6681, 0.0133], ["C", 0.3352, 0.9986, 0.0134], ["C", 0.17, 0.1683, 0.0147], ["C", 0.3366, 0.5026, 0.0134], ["C", 0.5032, 0.8327, 0.0146], ["C", 0.5024, 0.3335, 0.0136], ["C", 0.6691, 0.6656, 0.0148], ["C", 0.8358, 0.0009, 0.012], ["C", 0.6678, 0.1674, 0.0139], ["C", 0.8363, 0.5033, 0.0131], ["C", 0.001, 0.8361, 0.014], ["C", 0.0002, 0.3332, 0.0128], ["Si", 0.1673, 0.6669, 0.0551], ["Si", 0.3338, 0.9997, 0.0552], ["Si", 0.1671, 0.1667, 0.0558], ["Si", 0.3341, 0.5008, 0.0552], ["Si", 0.5004, 0.8331, 0.0556], ["Si", 0.5005, 0.3333, 0.0551], ["Si", 0.667, 0.6662, 0.0558], ["Si", 0.8338, 0.0006, 0.0548], ["Si", 0.6669, 0.1669, 0.0551], ["Si", 0.8338, 0.5006, 0.055], ["Si", 0.9999, 0.8338, 0.0556], ["Si", 0.9995, 0.3332, 0.0549], ["C", 0.1667, 0.5, 0.0692], ["C", 0.3333, 0.8333, 0.0692], ["C", 0.1667, 1.0, 0.0692], ["C", 0.3333, 0.3333, 0.0692], ["C", 0.5, 0.6667, 0.0692], ["C", 0.5, 0.1667, 0.0692], ["C", 0.6667, 0.5, 0.0692], ["C", 0.8333, 0.8333, 0.0692], ["C", 0.6667, 1.0, 0.0692], ["C", 0.8333, 0.3333, 0.0692], ["C", 0.0, 0.6667, 0.0692], ["C", 0.0, 0.1667, 0.0692], ["Si", 0.1667, 0.5, 0.111], ["Si", 0.3333, 0.8333, 0.111], ["Si", 0.1667, 1.0, 0.111], ["Si", 0.3333, 0.3333, 0.111], ["Si", 0.5, 0.6667, 0.111], ["Si", 0.5, 0.1667, 0.111], ["Si", 0.6667, 0.5, 0.111], ["Si", 0.8333, 0.8333, 0.111], ["Si", 0.6667, 1.0, 0.111], ["Si", 0.8333, 0.3333, 0.111], ["Si", 0.0, 0.6667, 0.111], ["Si", 0.0, 0.1667, 0.111], ["C", 0.1667, 0.6667, 0.1249], ["C", 0.3333, 0.0, 0.1249], ["C", 0.1667, 0.1667, 0.1249], ["C", 0.3333, 0.5, 0.1249], ["C", 0.5, 0.8333, 0.1249], ["C", 0.5, 0.3333, 0.1249], ["C", 0.6667, 0.6667, 0.1249], ["C", 0.8333, 0.0, 0.1249], ["C", 0.6667, 0.1667, 0.1249], ["C", 0.8333, 0.5, 0.1249], ["C", 0.0, 0.8333, 0.1249], ["C", 0.0, 0.3333, 0.1249], ["Si", 0.1667, 0.6667, 0.1665], ["Si", 0.3333, 0.0, 0.1665], ["Si", 0.1667, 0.1667, 0.1665], ["Si", 0.3333, 0.5, 0.1665], ["Si", 0.5, 0.8333, 0.1665], ["Si", 0.5, 0.3333, 0.1665], ["Si", 0.6667, 0.6667, 0.1665], ["Si", 0.8333, 0.0, 0.1665], ["Si", 0.6667, 0.1667, 0.1665], ["Si", 0.8333, 0.5, 0.1665], ["Si", 0.0, 0.8333, 0.1665], ["Si", 0.0, 0.3333, 0.1665], ["C", 1.0, 0.5, 0.1802], ["C", 0.1667, 0.8333, 0.1802], ["C", 0.0, 0.0, 0.1802], ["C", 0.1667, 0.3333, 0.1802], ["C", 0.3333, 0.6667, 0.1802], ["C", 0.3333, 0.1667, 0.1802], ["C", 0.5, 0.5, 0.1802], ["C", 0.6667, 0.8333, 0.1802], ["C", 0.5, 1.0, 0.1802], ["C", 0.6667, 0.3333, 0.1802], ["C", 0.8333, 0.6667, 0.1802], ["C", 0.8333, 0.1667, 0.1802], ["Si", 1.0, 0.5, 0.2219], ["Si", 0.1667, 0.8333, 0.2219], ["Si", 0.0, 0.0, 0.2219], ["Si", 0.1667, 0.3333, 0.2219], ["Si", 0.3333, 0.6667, 0.2219], ["Si", 0.3333, 0.1667, 0.2219], ["Si", 0.5, 0.5, 0.2219], ["Si", 0.6667, 0.8333, 0.2219], ["Si", 0.5, 1.0, 0.2219], ["Si", 0.6667, 0.3333, 0.2219], ["Si", 0.8333, 0.6667, 0.2219], ["Si", 0.8333, 0.1667, 0.2219], ["C", 0.1667, 0.6667, 0.2358], ["C", 0.3333, 0.0, 0.2358], ["C", 0.1667, 0.1667, 0.2358], ["C", 0.3333, 0.5, 0.2358], ["C", 0.5, 0.8333, 0.2358], ["C", 0.5, 0.3333, 0.2358], ["C", 0.6667, 0.6667, 0.2358], ["C", 0.8333, 0.0, 0.2358], ["C", 0.6667, 0.1667, 0.2358], ["C", 0.8333, 0.5, 0.2358], ["C", 0.0, 0.8333, 0.2358], ["C", 0.0, 0.3333, 0.2358], ["H", 0.1667, 0.6667, 0.2594], ["H", 0.3333, 0.0, 0.2594], ["H", 0.1667, 0.1667, 0.2594], ["H", 0.3333, 0.5, 0.2594], ["H", 0.5, 0.8333, 0.2594], ["H", 0.5, 0.3333, 0.2594], ["H", 0.6667, 0.6667, 0.2594], ["H", 0.8333, 0.0, 0.2594], ["H", 0.6667, 0.1667, 0.2594], ["H", 0.8333, 0.5, 0.2594], ["H", 0.0, 0.8333, 0.2594], ["H", 0.0, 0.3333, 0.2594], ["O", 0.993, 0.4931, 0.6389], ["O", 0.6023, 0.1606, 0.8202], ["N", 0.6549, 0.4503, 0.8406], ["Ta", 0.0108, 0.8326, 0.9351], ["Ta", 0.007, 0.3214, 0.6676], ["Ta", 0.0401, 0.8439, 0.6739], ["O", 0.8466, 0.0368, 0.7562], ["O", 0.5672, 0.1463, 0.9182], ["O", 0.9919, 0.6746, 0.9152], ["O", 0.423, 0.1369, 0.8668], ["O", 0.6847, 0.7634, 0.7427], ["O", 0.8424, 0.8309, 0.6834], ["O", 0.9089, 0.8663, 0.7996], ["O", 0.6155, 0.5872, 0.9067], ["O", 0.8431, 0.3432, 0.6837], ["O", 0.0958, 0.2296, 0.9093], ["Ta", 0.8139, 0.9886, 0.6674], ["Al", 0.7283, 0.2359, 0.9402], ["O", 0.0093, 0.5098, 0.9636], ["O", 0.3529, 0.6863, 0.963], ["O", 0.8997, 0.5652, 0.7919], ["Ta", 0.7125, 0.5246, 0.801], ["O", 0.8323, 0.6924, 0.9629], ["Ta", 0.2022, 0.1976, 0.7171], ["O", 0.3707, 0.2797, 0.9155], ["Al", 0.6604, 0.6523, 0.9444], ["Ta", 0.6443, 0.1759, 0.6692], ["O", 0.6465, 0.6568, 0.796], ["Al", 0.469, 0.3331, 0.6657], ["O", 0.4407, 0.4796, 0.7492], ["Ta", 0.284, 0.6887, 0.6804], ["O", 0.3509, 0.1995, 0.6404], ["O", 0.854, 0.1077, 0.8848], ["O", 0.1808, 0.3277, 0.9651], ["Ta", 0.7454, 0.8685, 0.7801], ["O", 0.522, 0.2206, 0.6887], ["Ta", 0.1883, 0.1948, 0.9397], ["O", 0.5831, 0.8495, 0.9135], ["O", 0.5895, 0.38, 0.7769], ["Ta", 0.3941, 0.1253, 0.9066], ["O", 0.9551, 0.4209, 0.8526], ["O", 0.6867, 0.0309, 0.6888], ["Al", 0.5096, 0.8344, 0.9487], ["O", 0.308, 0.1931, 0.7488], ["O", 0.5244, 0.5067, 0.641], ["Ta", 0.7444, 0.91, 0.8891], ["Al", 0.6897, 0.6734, 0.6586], ["O", 0.9919, 0.9825, 0.6415], ["O", 0.2232, 0.8134, 0.6899], ["Ta", 0.0282, 0.535, 0.819], ["O", 0.6217, 0.5576, 0.6912], ["O", 0.3262, 0.1613, 0.9647], ["O", 0.5205, 0.0311, 0.6407], ["O", 0.436, 0.6988, 0.7046], ["Ta", 0.2254, 0.2396, 0.8349], ["O", 0.9879, 0.3762, 0.792], ["O", 0.1264, 0.3217, 0.8528], ["O", 0.9976, 0.1643, 0.6879], ["O", 0.3967, 0.3722, 0.8607], ["O", 0.8157, 0.1646, 0.9621], ["O", 0.1523, 0.3478, 0.6394], ["O", 0.1406, 0.5036, 0.6887], ["N", 0.8457, 0.1641, 0.6413], ["Ta", 0.9582, 0.8522, 0.8389], ["Ta", 0.9974, 0.2197, 0.7734], ["O", 0.1251, 0.0023, 0.7006], ["O", 0.1373, 0.8291, 0.9647], ["O", 0.1837, 0.9967, 0.9161], ["O", 0.6109, 0.9303, 0.859], ["Al", 0.8534, 0.4983, 0.661], ["O", 0.1299, 0.5003, 0.9036], ["O", 0.3296, 0.6862, 0.6406], ["O", 0.4799, 0.6427, 0.8497], ["Al", 0.3994, 0.3277, 0.7761], ["Al", 0.0074, 0.5227, 0.9262], ["O", 0.6804, 0.3351, 0.9636], ["O", 0.1142, 0.1848, 0.7992], ["O", 0.9437, 0.6495, 0.6854], ["O", 0.34, 0.3372, 0.6919], ["O", 0.5227, 0.5114, 0.9642], ["Ta", 0.0079, 0.3255, 0.8852], ["O", 0.6507, 0.8041, 0.9643], ["O", 0.8586, 0.8619, 0.9171], ["O", 0.1104, 0.0433, 0.8499], ["Ta", 0.5761, 0.5492, 0.8665], ["O", 0.3494, 0.4368, 0.8025], ["N", 0.6795, 0.349, 0.6424], ["Ta", 0.6328, 0.0048, 0.8223], ["O", 0.1427, 0.8396, 0.6392], ["O", 0.0308, 0.0188, 0.9626], ["Al", 0.5165, 0.2475, 0.8359], ["O", 0.8164, 0.0573, 0.8097], ["O", 0.3741, 0.2193, 0.8116], ["Ta", 0.4077, 0.6335, 0.8116], ["O", 0.5099, 0.9845, 0.9644], ["N", 0.7786, 0.7807, 0.8598], ["O", 0.8654, 0.3461, 0.9137], ["N", 0.5517, 0.8386, 0.7948], ["O", 0.0149, 0.7149, 0.8382], ["N", 0.1107, 0.2838, 0.7405], ["Ta", 0.5383, 0.6122, 0.7214], ["N", 0.6758, 0.8288, 0.6419], ["O", 0.8272, 0.6533, 0.6388], ["N", 0.2343, 0.6334, 0.8152]]}, "structure_after_r2scan": {"lattice_angstrom": [[9.228, 5.328, 0.0], [-9.228, 5.328, 0.0], [0.0, 0.0, 45.382]], "sites_fractional": [["Si", 0.9976, 0.4989, 0.6026], ["Si", 0.163, 0.8361, 0.6038], ["Si", 0.9976, 0.9977, 0.6047], ["Si", 0.1637, 0.3351, 0.6035], ["Si", 0.3319, 0.6704, 0.604], ["Si", 0.3354, 0.1748, 0.6059], ["Si", 0.5013, 0.5012, 0.6037], ["Si", 0.6646, 0.8332, 0.6041], ["Si", 0.5011, 0.006, 0.6045], ["Si", 0.6662, 0.337, 0.6047], ["Si", 0.8325, 0.6667, 0.6018], ["Si", 0.8321, 0.1658, 0.6033], ["C", 0.165, 0.6685, 0.5906], ["C", 0.3323, 0.0035, 0.5916], ["C", 0.1648, 0.1672, 0.5915], ["C", 0.3334, 0.5025, 0.5911], ["C", 0.4989, 0.8365, 0.5909], ["C", 0.5004, 0.3358, 0.5898], ["C", 0.6657, 0.6677, 0.5895], ["C", 0.8325, 0.9994, 0.5901], ["C", 0.667, 0.1701, 0.5901], ["C", 0.8329, 0.501, 0.5894], ["C", 0.998, 0.8341, 0.5894], ["C", 0.9983, 0.3337, 0.5892], ["Si", 0.1664, 0.6671, 0.5485], ["Si", 0.3333, 0.001, 0.5492], ["Si", 0.1662, 0.1664, 0.5491], ["Si", 0.3335, 0.5003, 0.5488], ["Si", 0.4999, 0.8341, 0.5488], ["Si", 0.5002, 0.3335, 0.5486], ["Si", 0.6664, 0.6667, 0.5482], ["Si", 0.8333, 0.9997, 0.5485], ["Si", 0.6667, 0.1675, 0.5486], ["Si", 0.8328, 0.4996, 0.5481], ["Si", 0.9996, 0.8337, 0.5481], ["Si", 0.9993, 0.3329, 0.548], ["C", 0.1667, 0.5, 0.5346], ["C", 0.3333, 0.8333, 0.5346], ["C", 0.1667, 1.0, 0.5346], ["C", 0.3333, 0.3333, 0.5346], ["C", 0.5, 0.6667, 0.5346], ["C", 0.5, 0.1667, 0.5346], ["C", 0.6667, 0.5, 0.5346], ["C", 0.8333, 0.8333, 0.5346], ["C", 0.6667, 1.0, 0.5346], ["C", 0.8333, 0.3333, 0.5346], ["C", 0.0, 0.6667, 0.5346], ["C", 0.0, 0.1667, 0.5346], ["Si", 0.1667, 0.5, 0.4929], ["Si", 0.3333, 0.8333, 0.4929], ["Si", 0.1667, 1.0, 0.4929], ["Si", 0.3333, 0.3333, 0.4929], ["Si", 0.5, 0.6667, 0.4929], ["Si", 0.5, 0.1667, 0.4929], ["Si", 0.6667, 0.5, 0.4929], ["Si", 0.8333, 0.8333, 0.4929], ["Si", 0.6667, 1.0, 0.4929], ["Si", 0.8333, 0.3333, 0.4929], ["Si", 0.0, 0.6667, 0.4929], ["Si", 0.0, 0.1667, 0.4929], ["C", 0.1667, 0.6667, 0.479], ["C", 0.3333, 0.0, 0.479], ["C", 0.1667, 0.1667, 0.479], ["C", 0.3333, 0.5, 0.479], ["C", 0.5, 0.8333, 0.479], ["C", 0.5, 0.3333, 0.479], ["C", 0.6667, 0.6667, 0.479], ["C", 0.8333, 0.0, 0.479], ["C", 0.6667, 0.1667, 0.479], ["C", 0.8333, 0.5, 0.479], ["C", 0.0, 0.8333, 0.479], ["C", 0.0, 0.3333, 0.479], ["Si", 0.1667, 0.6667, 0.4374], ["Si", 0.3333, 0.0, 0.4374], ["Si", 0.1667, 0.1667, 0.4374], ["Si", 0.3333, 0.5, 0.4374], ["Si", 0.5, 0.8333, 0.4374], ["Si", 0.5, 0.3333, 0.4374], ["Si", 0.6667, 0.6667, 0.4374], ["Si", 0.8333, 0.0, 0.4374], ["Si", 0.6667, 0.1667, 0.4374], ["Si", 0.8333, 0.5, 0.4374], ["Si", 0.0, 0.8333, 0.4374], ["Si", 0.0, 0.3333, 0.4374], ["C", 1.0, 0.5, 0.4237], ["C", 0.1667, 0.8333, 0.4237], ["C", 0.0, 0.0, 0.4237], ["C", 0.1667, 0.3333, 0.4237], ["C", 0.3333, 0.6667, 0.4237], ["C", 0.3333, 0.1667, 0.4237], ["C", 0.5, 0.5, 0.4237], ["C", 0.6667, 0.8333, 0.4237], ["C", 0.5, 1.0, 0.4237], ["C", 0.6667, 0.3333, 0.4237], ["C", 0.8333, 0.6667, 0.4237], ["C", 0.8333, 0.1667, 0.4237], ["Si", 1.0, 0.5, 0.3819], ["Si", 0.1667, 0.8333, 0.3819], ["Si", 0.0, 0.0, 0.3819], ["Si", 0.1667, 0.3333, 0.3819], ["Si", 0.3333, 0.6667, 0.3819], ["Si", 0.3333, 0.1667, 0.3819], ["Si", 0.5, 0.5, 0.3819], ["Si", 0.6667, 0.8333, 0.3819], ["Si", 0.5, 1.0, 0.3819], ["Si", 0.6667, 0.3333, 0.3819], ["Si", 0.8333, 0.6667, 0.3819], ["Si", 0.8333, 0.1667, 0.3819], ["C", 0.1667, 0.6667, 0.368], ["C", 0.3333, 0.0, 0.368], ["C", 0.1667, 0.1667, 0.368], ["C", 0.3333, 0.5, 0.368], ["C", 0.5, 0.8333, 0.368], ["C", 0.5, 0.3333, 0.368], ["C", 0.6667, 0.6667, 0.368], ["C", 0.8333, 0.0, 0.368], ["C", 0.6667, 0.1667, 0.368], ["C", 0.8333, 0.5, 0.368], ["C", 0.0, 0.8333, 0.368], ["C", 0.0, 0.3333, 0.368], ["H", 0.1667, 0.6667, 0.3445], ["H", 0.3333, 0.0, 0.3445], ["H", 0.1667, 0.1667, 0.3445], ["H", 0.3333, 0.5, 0.3445], ["H", 0.5, 0.8333, 0.3445], ["H", 0.5, 0.3333, 0.3445], ["H", 0.6667, 0.6667, 0.3445], ["H", 0.8333, 0.0, 0.3445], ["H", 0.6667, 0.1667, 0.3445], ["H", 0.8333, 0.5, 0.3445], ["H", 0.0, 0.8333, 0.3445], ["H", 0.0, 0.3333, 0.3445], ["Si", 0.0013, 0.4982, 0.9988], ["Si", 0.1633, 0.8288, 0.0008], ["Si", 0.0033, 0.0004, 0.0001], ["Si", 0.1688, 0.3322, 0.0013], ["Si", 0.3338, 0.666, 0.9993], ["Si", 0.3348, 0.1634, 0.0004], ["Si", 0.5038, 0.4996, 0.9988], ["Si", 0.6665, 0.827, 0.0014], ["Si", 0.5027, 0.9965, 0.0004], ["Si", 0.6675, 0.3306, 0.999], ["Si", 0.8327, 0.6656, 0.001], ["Si", 0.8295, 0.1634, 0.9984], ["C", 0.1667, 0.6644, 0.0135], ["C", 0.3335, 0.9957, 0.0131], ["C", 0.1679, 0.165, 0.0145], ["C", 0.3354, 0.4997, 0.013], ["C", 0.5014, 0.8304, 0.0146], ["C", 0.5009, 0.3317, 0.013], ["C", 0.6677, 0.6637, 0.0149], ["C", 0.8345, 0.9982, 0.0124], ["C", 0.6663, 0.1648, 0.0141], ["C", 0.8345, 0.4993, 0.013], ["C", 0.9992, 0.8329, 0.0142], ["C", 0.9994, 0.3303, 0.0128], ["Si", 0.1667, 0.6661, 0.0552], ["Si", 0.3336, 0.9992, 0.0552], ["Si", 0.1667, 0.1662, 0.0558], ["Si", 0.334, 0.5002, 0.055], ["Si", 0.5001, 0.8327, 0.0557], ["Si", 0.5002, 0.3332, 0.0549], ["Si", 0.6666, 0.6658, 0.0559], ["Si", 0.8336, 1.0, 0.055], ["Si", 0.6665, 0.1664, 0.0553], ["Si", 0.8334, 0.4998, 0.055], ["Si", 0.9995, 0.8333, 0.0557], ["Si", 0.9994, 0.3327, 0.0549], ["C", 0.1667, 0.5, 0.0692], ["C", 0.3333, 0.8333, 0.0692], ["C", 0.1667, 1.0, 0.0692], ["C", 0.3333, 0.3333, 0.0692], ["C", 0.5, 0.6667, 0.0692], ["C", 0.5, 0.1667, 0.0692], ["C", 0.6667, 0.5, 0.0692], ["C", 0.8333, 0.8333, 0.0692], ["C", 0.6667, 1.0, 0.0692], ["C", 0.8333, 0.3333, 0.0692], ["C", 0.0, 0.6667, 0.0692], ["C", 0.0, 0.1667, 0.0692], ["Si", 0.1667, 0.5, 0.111], ["Si", 0.3333, 0.8333, 0.111], ["Si", 0.1667, 1.0, 0.111], ["Si", 0.3333, 0.3333, 0.111], ["Si", 0.5, 0.6667, 0.111], ["Si", 0.5, 0.1667, 0.111], ["Si", 0.6667, 0.5, 0.111], ["Si", 0.8333, 0.8333, 0.111], ["Si", 0.6667, 1.0, 0.111], ["Si", 0.8333, 0.3333, 0.111], ["Si", 0.0, 0.6667, 0.111], ["Si", 0.0, 0.1667, 0.111], ["C", 0.1667, 0.6667, 0.1249], ["C", 0.3333, 0.0, 0.1249], ["C", 0.1667, 0.1667, 0.1249], ["C", 0.3333, 0.5, 0.1249], ["C", 0.5, 0.8333, 0.1249], ["C", 0.5, 0.3333, 0.1249], ["C", 0.6667, 0.6667, 0.1249], ["C", 0.8333, 0.0, 0.1249], ["C", 0.6667, 0.1667, 0.1249], ["C", 0.8333, 0.5, 0.1249], ["C", 0.0, 0.8333, 0.1249], ["C", 0.0, 0.3333, 0.1249], ["Si", 0.1667, 0.6667, 0.1665], ["Si", 0.3333, 0.0, 0.1665], ["Si", 0.1667, 0.1667, 0.1665], ["Si", 0.3333, 0.5, 0.1665], ["Si", 0.5, 0.8333, 0.1665], ["Si", 0.5, 0.3333, 0.1665], ["Si", 0.6667, 0.6667, 0.1665], ["Si", 0.8333, 0.0, 0.1665], ["Si", 0.6667, 0.1667, 0.1665], ["Si", 0.8333, 0.5, 0.1665], ["Si", 0.0, 0.8333, 0.1665], ["Si", 0.0, 0.3333, 0.1665], ["C", 1.0, 0.5, 0.1802], ["C", 0.1667, 0.8333, 0.1802], ["C", 0.0, 0.0, 0.1802], ["C", 0.1667, 0.3333, 0.1802], ["C", 0.3333, 0.6667, 0.1802], ["C", 0.3333, 0.1667, 0.1802], ["C", 0.5, 0.5, 0.1802], ["C", 0.6667, 0.8333, 0.1802], ["C", 0.5, 1.0, 0.1802], ["C", 0.6667, 0.3333, 0.1802], ["C", 0.8333, 0.6667, 0.1802], ["C", 0.8333, 0.1667, 0.1802], ["Si", 1.0, 0.5, 0.2219], ["Si", 0.1667, 0.8333, 0.2219], ["Si", 0.0, 0.0, 0.2219], ["Si", 0.1667, 0.3333, 0.2219], ["Si", 0.3333, 0.6667, 0.2219], ["Si", 0.3333, 0.1667, 0.2219], ["Si", 0.5, 0.5, 0.2219], ["Si", 0.6667, 0.8333, 0.2219], ["Si", 0.5, 1.0, 0.2219], ["Si", 0.6667, 0.3333, 0.2219], ["Si", 0.8333, 0.6667, 0.2219], ["Si", 0.8333, 0.1667, 0.2219], ["C", 0.1667, 0.6667, 0.2358], ["C", 0.3333, 0.0, 0.2358], ["C", 0.1667, 0.1667, 0.2358], ["C", 0.3333, 0.5, 0.2358], ["C", 0.5, 0.8333, 0.2358], ["C", 0.5, 0.3333, 0.2358], ["C", 0.6667, 0.6667, 0.2358], ["C", 0.8333, 0.0, 0.2358], ["C", 0.6667, 0.1667, 0.2358], ["C", 0.8333, 0.5, 0.2358], ["C", 0.0, 0.8333, 0.2358], ["C", 0.0, 0.3333, 0.2358], ["H", 0.1667, 0.6667, 0.2594], ["H", 0.3333, 0.0, 0.2594], ["H", 0.1667, 0.1667, 0.2594], ["H", 0.3333, 0.5, 0.2594], ["H", 0.5, 0.8333, 0.2594], ["H", 0.5, 0.3333, 0.2594], ["H", 0.6667, 0.6667, 0.2594], ["H", 0.8333, 0.0, 0.2594], ["H", 0.6667, 0.1667, 0.2594], ["H", 0.8333, 0.5, 0.2594], ["H", 0.0, 0.8333, 0.2594], ["H", 0.0, 0.3333, 0.2594], ["O", 0.9845, 0.4854, 0.6391], ["O", 0.5901, 0.1277, 0.8197], ["N", 0.6339, 0.4213, 0.8396], ["Ta", 0.0017, 0.8118, 0.9358], ["Ta", 0.0025, 0.3184, 0.6673], ["Ta", 0.0264, 0.8385, 0.6719], ["O", 0.818, 0.9847, 0.7563], ["O", 0.5551, 0.131, 0.9175], ["O", 0.9849, 0.6553, 0.9158], ["O", 0.4065, 0.112, 0.866], ["O", 0.6512, 0.6988, 0.7424], ["O", 0.8332, 0.8243, 0.6834], ["O", 0.8521, 0.7744, 0.7971], ["O", 0.5929, 0.5654, 0.905], ["O", 0.8353, 0.3374, 0.6837], ["O", 0.0814, 0.2085, 0.9096], ["Ta", 0.8062, 0.9846, 0.6675], ["Al", 0.711, 0.2137, 0.9413], ["O", 0.0069, 0.5, 0.9635], ["O", 0.3468, 0.6832, 0.9636], ["O", 0.8746, 0.5149, 0.7909], ["Ta", 0.6986, 0.5078, 0.8014], ["O", 0.8301, 0.6846, 0.9638], ["Ta", 0.209, 0.1825, 0.7176], ["O", 0.3586, 0.2596, 0.9144], ["Al", 0.6641, 0.6576, 0.9425], ["Ta", 0.639, 0.1684, 0.6696], ["O", 0.5879, 0.6065, 0.7982], ["Al", 0.4877, 0.3395, 0.6641], ["O", 0.4046, 0.4415, 0.7507], ["Ta", 0.2847, 0.6735, 0.6807], ["O", 0.3504, 0.2049, 0.641], ["O", 0.8337, 0.0719, 0.8863], ["O", 0.1766, 0.3194, 0.9647], ["Ta", 0.702, 0.8089, 0.7777], ["O", 0.5173, 0.2136, 0.6891], ["Ta", 0.18, 0.182, 0.9404], ["O", 0.5632, 0.8215, 0.9139], ["O", 0.5757, 0.3619, 0.7777], ["Ta", 0.3795, 0.1042, 0.9059], ["O", 0.9264, 0.3763, 0.8523], ["O", 0.6791, 0.0254, 0.6895], ["Al", 0.5051, 0.8272, 0.9498], ["O", 0.3049, 0.1625, 0.7488], ["O", 0.522, 0.5092, 0.6402], ["Ta", 0.72, 0.8753, 0.8888], ["Al", 0.6838, 0.6695, 0.6585], ["O", 0.986, 0.9764, 0.6413], ["O", 0.2412, 0.8059, 0.6913], ["Ta", 0.9964, 0.482, 0.8174], ["O", 0.6255, 0.5353, 0.6887], ["O", 0.3205, 0.1537, 0.9645], ["O", 0.5163, 0.0288, 0.6405], ["O", 0.4324, 0.6659, 0.7039], ["Ta", 0.2027, 0.1991, 0.8346], ["O", 0.9615, 0.3193, 0.7921], ["O", 0.0935, 0.2694, 0.8523], ["O", 0.9904, 0.1591, 0.6867], ["O", 0.37, 0.3393, 0.8597], ["O", 0.812, 0.1566, 0.9628], ["O", 0.147, 0.3434, 0.6394], ["O", 0.1313, 0.4909, 0.6899], ["N", 0.8339, 0.1577, 0.6415], ["Ta", 0.9305, 0.8114, 0.8369], ["Ta", 0.9718, 0.1639, 0.7737], ["O", 0.1239, 0.9947, 0.6991], ["O", 0.131, 0.8175, 0.9648], ["O", 0.1692, 0.9772, 0.9161], ["O", 0.5897, 0.8941, 0.8584], ["Al", 0.8468, 0.4932, 0.6615], ["O", 0.111, 0.4738, 0.9018], ["O", 0.3267, 0.6779, 0.6404], ["O", 0.4453, 0.6071, 0.8495], ["Al", 0.3821, 0.2972, 0.7773], ["Al", 0.9946, 0.4982, 0.9261], ["O", 0.6744, 0.3247, 0.9636], ["O", 0.0872, 0.1247, 0.7984], ["O", 0.9475, 0.6488, 0.6849], ["O", 0.3581, 0.3486, 0.6952], ["O", 0.5278, 0.5163, 0.9635], ["Ta", 0.9871, 0.2942, 0.8857], ["O", 0.6499, 0.8045, 0.9648], ["O", 0.8243, 0.8167, 0.9187], ["O", 0.0884, 0.9989, 0.8484], ["Ta", 0.5484, 0.5177, 0.8657], ["O", 0.3079, 0.3871, 0.8032], ["N", 0.6699, 0.3483, 0.6431], ["Ta", 0.6134, 0.9666, 0.8214], ["O", 0.1416, 0.837, 0.6396], ["O", 0.0233, 0.007, 0.9624], ["Al", 0.504, 0.2165, 0.8346], ["O", 0.7932, 0.9997, 0.8103], ["O", 0.3588, 0.1863, 0.8112], ["Ta", 0.3785, 0.5904, 0.8107], ["O", 0.5127, 0.9836, 0.9644], ["N", 0.7548, 0.7472, 0.8587], ["O", 0.851, 0.3206, 0.9144], ["N", 0.521, 0.8004, 0.7939], ["O", 0.9765, 0.6688, 0.8376], ["N", 0.0914, 0.2314, 0.7411], ["Ta", 0.5014, 0.5469, 0.7184], ["N", 0.6715, 0.8259, 0.6419], ["O", 0.8284, 0.6569, 0.6391], ["N", 0.2023, 0.5878, 0.8144]]}, "definitions": "The barrier for holes is the channel's valence edge less the insulator's, and that for electrons is the insulator's conduction edge less the channel's. By our own rule, the glass's valence edge passes over one filled level for every 20 anions, which in oxides usually puts it 0.2 to 0.7 eV under the highest, and with nitrogen can put it further. Its conduction edge passes over up to as many empty levels that are spread over fewer than ten atoms.", "run_times": ["r²SCAN and HSE06 on the channel's crystal (8 atoms): 8 s on 16 vCPUs (Intel Xeon).", "melt, quench and vibrations of the glass with PET-MAD, 6 runs (102 atoms): 2,187 to 3,170 s each on 4 vCPUs (AMD EPYC).", "r²SCAN relaxation of the glass in the DFT code, 6 runs (102 atoms): 123 to 400 s each on 16 vCPUs (AMD EPYC, Intel Xeon).", "levels of the glass in the DFT code, once with HSE06 and twice with dielectric-dependent PBE0, 6 runs (102 atoms): 228 to 389 s each on 16 vCPUs (AMD EPYC, Intel Xeon).", "melt and quench of the insulator on the channel with PET-MAD, 10 runs (272 atoms): 1,093 to 1,656 s each on 16 vCPUs (AMD EPYC, Intel Xeon).", "r²SCAN relaxation of the stack in the DFT code, 10 runs (368 atoms): 179 to 360 s each on 16 vCPUs (AMD EPYC, Intel Xeon)."]}